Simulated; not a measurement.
{"formula": "Ba2Cu(AsO4)2", "space_group": "P-1", "property": "electric field gradients and quadrupole couplings", "method": {"name": "r²SCAN+U (U = 3 eV on Cu)", "program": "dft", "known_error": "In our tests on 74 crystals, none a known magnet or with a U, 83 quadrupole couplings lay typically 10% from the measured ones, but small ones can be far off, and in four salts with nearly degenerate d orbitals Fe's Mössbauer splittings were mostly 1.6 to 3 times too large."}, "notes": ["The gradients are for atoms at rest. Vzz is the tensor's principal value of largest size. A coupling is the size of eQVzz/h, for the isotope's tabulated quadrupole moment Q (Stone, IAEA, INDC(NDS)-0833, 2021). A site's number counts its element's sites in the structure's order.", "The gradients are those of the magnetic state, whose order, uneven filling of the orbitals or slight distortion can give a site a gradient or an asymmetry that the structure's symmetry forbids. Where it makes a site's atoms differ, the largest is given. An NQR line leaves out the hyperfine field of that order, which would split it.", "The remaining notes are on the crystal's structure and ground state.", "In our tests on ten oxides and oxychlorides of divalent Cu, the gap in r²SCAN with a U missed measured ones by 0.4 eV on average, and was from 1.0 too narrow to 0.4 too wide.", "r²SCAN+U can choose the wrong magnetic order, or give one to a crystal that really has none."], "caution": "Some of these results are doubtful; see the notes after them.", "values": {"sites": {"Ba": {"Vzz_1e21_V_per_m2": 7.54, "asymmetry": 0.93, "isotope": "137Ba", "quadrupole_coupling_size_MHz": 43.0, "highest_NQR_line_MHz": 24.4}, "Cu": {"Vzz_1e21_V_per_m2": -8.04, "asymmetry": 0.02, "Vzz_axis": "at 88° to its shortest bond (to O)", "isotope": "63Cu", "quadrupole_coupling_size_MHz": 42.8, "highest_NQR_line_MHz": 21.4}, "As": {"Vzz_1e21_V_per_m2": -6.55, "asymmetry": 0.57, "isotope": "75As", "quadrupole_coupling_size_MHz": 49.2, "highest_NQR_line_MHz": 25.9}, "O1": {"Vzz_1e21_V_per_m2": 11.1, "asymmetry": 0.71, "isotope": "17O", "quadrupole_coupling_size_MHz": 6.85, "highest_NQR_line_MHz": 1.9}, "O2": {"Vzz_1e21_V_per_m2": 12.9, "asymmetry": 0.13, "isotope": "17O", "quadrupole_coupling_size_MHz": 7.96, "highest_NQR_line_MHz": 2.38}, "O3": {"Vzz_1e21_V_per_m2": 12.7, "asymmetry": 0.18, "isotope": "17O", "quadrupole_coupling_size_MHz": 7.86, "highest_NQR_line_MHz": 2.34}, "O4": {"Vzz_1e21_V_per_m2": 13.1, "asymmetry": 0.11, "isotope": "17O", "quadrupole_coupling_size_MHz": 8.1, "highest_NQR_line_MHz": 2.42}}}, "structure": {"cell": {"a": 4.968, "b": 5.537, "c": 7.527, "alpha": 77.66, "beta": 81.15, "gamma": 82.77}, "sites": [["Ba", "2i", 0.2036, 0.4874, 0.6986], ["Cu", "1a", 0, 0, 0], ["As", "2i", 0.3715, 0.0806, 0.2475], ["O", "2i", 0.2124, 0.2344, 0.0611], ["O", "2i", 0.2912, 0.2641, 0.4024], ["O", "2i", 0.2818, 0.9193, 0.8068], ["O", "2i", 0.2812, 0.7895, 0.3085]], "relaxed_in": "r²SCAN+U (U = 3 eV on Cu)", "starting_structure": "a calculated one from the Open Quantum Materials Database"}, "ground_state": {"method": "r²SCAN+U", "program": "dft", "energy_above_hull_meV_per_atom": 31, "magnetic_order": "antiferromagnetic", "kind_of_order_is_decided_in_this_method": false}, "notes_on_the_results": {"notes": ["By Löwdin's projections, Cu's d orbitals hold 9.27 electrons, and dxy + dx²−y² − (dxz + dyz)/2 − dz² is −0.62, with z along the axis of Vzz. These counts move charge from anions to cations, so they compare only between sites with like neighbours, and to about 0.03 electron. A positive imbalance makes Vzz more positive, but uneven p orbitals, which aren't counted, often outweigh it.", "Where the asymmetry is near 1, Vzz's sign and axis say little.", "The remaining notes are on the crystal's structure and ground state.", "The magnetic order is undecided, since the lowest states are too close to rank with confidence.", "The gap depends on the order: in r²SCAN+U and on the same k-points, another state, with a net moment of 1.0 μB per formula unit, has a gap that is 0.14 eV narrower.", "The electrons with a U may settle in several states, and this is the lowest that a search found in this cell."]}, "run_times": {"this_property": ["r²SCAN+U single point with electric field gradients (26 atoms, 112 k-points, spin-polarised): 42 s on 16 vCPUs (AMD EPYC).", "r²SCAN+U single point (26 atoms, 112 k-points, spin-polarised): 64 s on 16 vCPUs (Intel Xeon).", "Together these used 28 vCPU-minutes."]}}